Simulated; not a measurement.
{"formula": "La4Co2Cu", "space_group": "Cmcm", "property": "Bader charges", "method": {"name": "r²SCAN, with Bader's analysis of the density", "program": "our DFT code", "known_error": "In our tests on over 100 crystals, our DFT code's and VASP's mean charges of an element differed by 0.01 e in the median, and by about 0.3 e at most, in perchlorates, where our DFT code's match a calculation with all the electrons."}, "notes": ["Sites are numbered by element in the order of the structure's list, and are given only where an element's atoms differ by 0.05 e or more.", "A Bader charge is not an oxidation state: in a salt it's usually smaller, and in an alloy it also counts how the atoms share the space.", "Our own script averages the atoms' charges, and gives any maximum of the density on a bond between two like atoms of a non-metal or metalloid to those atoms.", "Electrons between the atoms, as in an electride, count as an atom's unless the density has a maximum there.", "The remaining notes are on the crystal's structure and ground state.", "r²SCAN puts the magnetic metals Cr, Fe and Co too low in energy beside many of their compounds, so one that has been made can seem unstable, most of all where that element is among its competing phases."], "structure": {"cell": {"a": 4.178, "b": 13.081, "c": 13.457}, "sites": [["La", "4a", 0, 0, 0], ["La", "4c", 0, 0.4447, 0.25], ["La", "8f", 0, 0.272, 0.6099], ["Co", "8f", 0, 0.3735, 0.0661], ["Cu", "4c", 0, 0.119, 0.25]], "relaxed_in": "r²SCAN", "starting_structure": "a calculated one from the Alexandria database"}, "values": {"mean_charges_e": {"La": 1.0, "Co": -1.38, "Cu": -1.24}, "charges_of_unlike_sites_e": {"La1": 1.05, "La2": 0.98, "La3": 0.99}, "mean_basin_volumes_Å3": {"La": 26.7, "Co": 23.8, "Cu": 29.6}}, "ground_state": {"method": "r²SCAN", "program": "our DFT code", "energy_above_hull_meV_per_atom": 138, "magnetic_order": "none"}, "run_times": {"this_property": ["Our DFT code, r²SCAN single point with Bader charges (14 atoms, 240 k-points): 37 s on 16 vCPUs (Intel Xeon)."]}}